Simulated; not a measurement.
{"series": "Wet etching by HBr, with 3 further water molecules: M(OH)₃–OM(OH)₃", "what_changes": "the element M", "about": "These values are gathered from the members' own records, and the series may have further members that aren't given here. A pair of members is compared in the methods that have both. The methods disagree on it if two put it in opposite orders, each by more than any stated margin, and it's otherwise too close to tell if one is within that margin. Signs are counted likewise. A percentage is null where the mean size is within the margin. Agreement between methods doesn't show that they're right.", "quantities": [{"quantity": "the free-energy barrier at 25 °C, in kJ/mol, as the largest rise from the separate reactants, their complex or an intermediate", "methods_and_checks": ["Each cluster is a free molecule, whose name gives the bond that breaks after a dash, or as atoms 1 and 2 of its SMILES, and one step's rate isn't a film's etch rate. The functionals' values are def2-TZVPD single points by PySCF 2.15.1, in SMD water unless another continuum is named, on B3LYP-D4's structures, which a learned potential proposed, and with B3LYP-D4's vibrations. Any CCSD(T) is Psi4 1.11's DLPNO, with MP2's correction to the basis limit and ωB97M-V's solvation. The separate reactants are the cluster alone, and the etchant with its waters, each at 1 mol/L but for water, which is pure. Every method's barrier is along the path whose top is the lowest found by ωB97M-V, though it may start from a minimum beside that path, and every method's highest free energy is on that same path, which needn't be the lowest by the other methods. These calculations missed their check against measurements. ωB97M-V's barriers are 13 kJ/mol (17%) off on average for molecules in water, and order 49 of 53 clearly different pairs rightly, but its differences are about as far off as the measured ones are large. Against films' etch rates it's 27 kJ/mol (30%) off for Si, Ge and their compounds, and 44 (54%) too low for metals' oxides. It orders only 24 of 35 clear pairs of films rightly, and wrongly makes nitride faster than silica in dilute HF, and Ge slower than Si in H₂O₂.", "The etchant's parts start together, and the cost of bringing them together from a dilute bath is left out.", {"for": ["Sn(OH)₃–OSn(OH)₃", "Ti(OH)₃–OTi(OH)₃", "Zr(OH)₃–OZr(OH)₃", "Hf(OH)₃–OHf(OH)₃"], "about": "A metal starts with at most four neighbours here, fewer than it has in many solids, and so may react far more easily than its film. Its levels include its uptake of water, which is taken to be fast, so they aren't like for like with a nonmetal's. It can take up only the case's own few waters, which it shares with any second metal, so it may still have too few."}], "members": [{"member": "Ge(OH)₃–OGe(OH)₃", "note": "Associative. Its zero leaves out the coming together of Br⁻ and H₃O⁺ from a dilute bath, whose free energy is +25 kJ/mol by ωB97M-V at 1 mol/L, from three waters round each.", "ωB97M-V": 35.6, "PBE0-D3(BJ)": 45.1, "r²SCAN-D4": 40.0, "LC-ωPBE-D3(BJ)": 43.9, "ωB97M-V in C-PCM": 35.4}, {"member": "Sn(OH)₃–OSn(OH)₃", "note": "Binding first. Its zero leaves out the coming together of Br⁻ and H₃O⁺ from a dilute bath, whose free energy is +25 kJ/mol by ωB97M-V at 1 mol/L, from three waters round each.", "ωB97M-V": 49.0, "PBE0-D3(BJ)": 43.9, "r²SCAN-D4": 47.7, "LC-ωPBE-D3(BJ)": 50.2, "ωB97M-V in C-PCM": 48.2}, {"member": "Ti(OH)₃–OTi(OH)₃", "note": "Binding first. Its zero leaves out the coming together of Br⁻ and H₃O⁺ from a dilute bath, whose free energy is +25 kJ/mol by ωB97M-V at 1 mol/L, from three waters round each. Its record lists a doubt.", "ωB97M-V": 52.7, "PBE0-D3(BJ)": 52.3, "r²SCAN-D4": 54.9, "LC-ωPBE-D3(BJ)": 44.2, "ωB97M-V in C-PCM": 61.0}, {"member": "Zr(OH)₃–OZr(OH)₃", "note": "Binding first. Its zero leaves out the coming together of Br⁻ and H₃O⁺ from a dilute bath, whose free energy is +25 kJ/mol by ωB97M-V at 1 mol/L, from three waters round each.", "ωB97M-V": 53.8, "PBE0-D3(BJ)": 44.1, "r²SCAN-D4": 45.5, "LC-ωPBE-D3(BJ)": 52.0, "ωB97M-V in C-PCM": 60.9}, {"member": "Hf(OH)₃–OHf(OH)₃", "note": "Binding first. Its zero leaves out the coming together of Br⁻ and H₃O⁺ from a dilute bath, whose free energy is +25 kJ/mol by ωB97M-V at 1 mol/L, from three waters round each.", "ωB97M-V": 58.7, "PBE0-D3(BJ)": 49.3, "r²SCAN-D4": 50.2, "LC-ωPBE-D3(BJ)": 57.7, "ωB97M-V in C-PCM": 62.1}], "agreement": {"margin": 4.0, "all methods": {"on_each_member's_sign": {"agree": 5, "disagree": 0}, "on_each_pair's_order": {"agree": 1, "disagree": 3, "too_close_to_tell": 6}}, "PBE0-D3(BJ) against ωB97M-V": {"on_each_member's_sign": {"agree": 5, "disagree": 0}, "on_each_pair's_order": {"agree": 4, "disagree": 0, "too_close_to_tell": 6}, "mean_difference": -3.02, "mean_absolute_difference_as_percent_of_the_mean_size": 13.7, "mean_absolute_difference_in_changes_between_members_as_percent_of_their_mean_size": 92.9}, "r²SCAN-D4 against ωB97M-V": {"on_each_member's_sign": {"agree": 5, "disagree": 0}, "on_each_pair's_order": {"agree": 5, "disagree": 1, "too_close_to_tell": 4}, "mean_difference": -2.3, "mean_absolute_difference_as_percent_of_the_mean_size": 9.9, "mean_absolute_difference_in_changes_between_members_as_percent_of_their_mean_size": 71.2}, "LC-ωPBE-D3(BJ) against ωB97M-V": {"on_each_member's_sign": {"agree": 5, "disagree": 0}, "on_each_pair's_order": {"agree": 6, "disagree": 0, "too_close_to_tell": 4}, "mean_difference": -0.36, "mean_absolute_difference_as_percent_of_the_mean_size": 8.3, "mean_absolute_difference_in_changes_between_members_as_percent_of_their_mean_size": 71.8}, "ωB97M-V in C-PCM against ωB97M-V": {"on_each_member's_sign": {"agree": 5, "disagree": 0}, "on_each_pair's_order": {"agree": 6, "disagree": 0, "too_close_to_tell": 4}, "mean_difference": 3.56, "mean_absolute_difference_as_percent_of_the_mean_size": 7.9, "mean_absolute_difference_in_changes_between_members_as_percent_of_their_mean_size": 50.0}}}, {"quantity": "the path's highest free energy above the separate reactants at 25 °C, in kJ/mol", "methods_and_checks": ["Each cluster is a free molecule, whose name gives the bond that breaks after a dash, or as atoms 1 and 2 of its SMILES, and one step's rate isn't a film's etch rate. The functionals' values are def2-TZVPD single points by PySCF 2.15.1, in SMD water unless another continuum is named, on B3LYP-D4's structures, which a learned potential proposed, and with B3LYP-D4's vibrations. Any CCSD(T) is Psi4 1.11's DLPNO, with MP2's correction to the basis limit and ωB97M-V's solvation. The separate reactants are the cluster alone, and the etchant with its waters, each at 1 mol/L but for water, which is pure. Every method's barrier is along the path whose top is the lowest found by ωB97M-V, though it may start from a minimum beside that path, and every method's highest free energy is on that same path, which needn't be the lowest by the other methods. These calculations missed their check against measurements. ωB97M-V's barriers are 13 kJ/mol (17%) off on average for molecules in water, and order 49 of 53 clearly different pairs rightly, but its differences are about as far off as the measured ones are large. Against films' etch rates it's 27 kJ/mol (30%) off for Si, Ge and their compounds, and 44 (54%) too low for metals' oxides. It orders only 24 of 35 clear pairs of films rightly, and wrongly makes nitride faster than silica in dilute HF, and Ge slower than Si in H₂O₂.", "The etchant's parts start together, and the cost of bringing them together from a dilute bath is left out.", {"for": ["Sn(OH)₃–OSn(OH)₃", "Ti(OH)₃–OTi(OH)₃", "Zr(OH)₃–OZr(OH)₃", "Hf(OH)₃–OHf(OH)₃"], "about": "A metal starts with at most four neighbours here, fewer than it has in many solids, and so may react far more easily than its film. Its levels include its uptake of water, which is taken to be fast, so they aren't like for like with a nonmetal's. It can take up only the case's own few waters, which it shares with any second metal, so it may still have too few."}], "members": [{"member": "Ge(OH)₃–OGe(OH)₃", "ωB97M-V": 35.6, "PBE0-D3(BJ)": 38.9, "r²SCAN-D4": 35.5, "LC-ωPBE-D3(BJ)": 43.9, "ωB97M-V in C-PCM": 35.4}, {"member": "Sn(OH)₃–OSn(OH)₃", "ωB97M-V": -69.5, "PBE0-D3(BJ)": -50.2, "r²SCAN-D4": -73.3, "LC-ωPBE-D3(BJ)": -62.9, "ωB97M-V in C-PCM": -77.5}, {"member": "Ti(OH)₃–OTi(OH)₃", "ωB97M-V": 16.3, "PBE0-D3(BJ)": 27.4, "r²SCAN-D4": 23.5, "LC-ωPBE-D3(BJ)": 13.7, "ωB97M-V in C-PCM": 13.2}, {"member": "Zr(OH)₃–OZr(OH)₃", "ωB97M-V": -65.0, "PBE0-D3(BJ)": -40.9, "r²SCAN-D4": -54.9, "LC-ωPBE-D3(BJ)": -62.7, "ωB97M-V in C-PCM": -107.6}, {"member": "Hf(OH)₃–OHf(OH)₃", "ωB97M-V": -77.8, "PBE0-D3(BJ)": -52.5, "r²SCAN-D4": -66.3, "LC-ωPBE-D3(BJ)": -75.5, "ωB97M-V in C-PCM": -122.0}], "agreement": {"margin": 4.0, "all methods": {"on_each_member's_sign": {"agree": 5, "disagree": 0}, "on_each_pair's_order": {"agree": 8, "disagree": 2}}, "PBE0-D3(BJ) against ωB97M-V": {"on_each_member's_sign": {"agree": 5, "disagree": 0}, "on_each_pair's_order": {"agree": 9, "disagree": 0, "too_close_to_tell": 1}, "mean_difference": 16.6, "mean_absolute_difference_as_percent_of_the_mean_size": 31.5, "mean_absolute_difference_in_changes_between_members_as_percent_of_their_mean_size": 18.2}, "r²SCAN-D4 against ωB97M-V": {"on_each_member's_sign": {"agree": 5, "disagree": 0}, "on_each_pair's_order": {"agree": 9, "disagree": 1}, "mean_difference": 4.98, "mean_absolute_difference_as_percent_of_the_mean_size": 12.4, "mean_absolute_difference_in_changes_between_members_as_percent_of_their_mean_size": 13.1}, "LC-ωPBE-D3(BJ) against ωB97M-V": {"on_each_member's_sign": {"agree": 5, "disagree": 0}, "on_each_pair's_order": {"agree": 9, "disagree": 0, "too_close_to_tell": 1}, "mean_difference": 3.38, "mean_absolute_difference_as_percent_of_the_mean_size": 8.4, "mean_absolute_difference_in_changes_between_members_as_percent_of_their_mean_size": 8.3}, "ωB97M-V in C-PCM against ωB97M-V": {"on_each_member's_sign": {"agree": 5, "disagree": 0}, "on_each_pair's_order": {"agree": 9, "disagree": 1}, "mean_difference": -19.6, "mean_absolute_difference_as_percent_of_the_mean_size": 37.1, "mean_absolute_difference_in_changes_between_members_as_percent_of_their_mean_size": 40.8}}}, {"quantity": "the free energy of the whole reaction with the neutral reagent, between separate molecules with no explicit water at 25 °C, in kJ/mol", "methods_and_checks": ["Each cluster is a free molecule, whose name gives the bond that breaks after a dash, or as atoms 1 and 2 of its SMILES, and one step's rate isn't a film's etch rate. The functionals' values are def2-TZVPD single points by PySCF 2.15.1, in SMD water unless another continuum is named, on B3LYP-D4's structures, which a learned potential proposed, and with B3LYP-D4's vibrations. Any CCSD(T) is Psi4 1.11's DLPNO, with MP2's correction to the basis limit and ωB97M-V's solvation. The separate reactants are the cluster alone, and the etchant with its waters, each at 1 mol/L but for water, which is pure.", "Against eight measured equilibria, ωB97M-V's net reactions are 28 kJ/mol (109%) too favourable for the four in which HF replaces a borate's OH, and 6 (47%) off on average for the rest."], "members": [{"member": "Ge(OH)₃–OGe(OH)₃", "ωB97M-V": -37.4, "PBE0-D3(BJ)": -44.1, "r²SCAN-D4": -39.9, "LC-ωPBE-D3(BJ)": -35.6, "CCSD(T)": -36.2, "ωB97M-V in C-PCM": -29.7}, {"member": "Sn(OH)₃–OSn(OH)₃", "ωB97M-V": -77.8, "PBE0-D3(BJ)": -84.1, "r²SCAN-D4": -78.8, "LC-ωPBE-D3(BJ)": -75.0, "CCSD(T)": -73.4, "ωB97M-V in C-PCM": -72.2}, {"member": "Ti(OH)₃–OTi(OH)₃", "ωB97M-V": -25.1, "PBE0-D3(BJ)": -27.1, "r²SCAN-D4": -24.5, "LC-ωPBE-D3(BJ)": -22.6, "CCSD(T)": -18.9, "ωB97M-V in C-PCM": -20.4}, {"member": "Zr(OH)₃–OZr(OH)₃", "ωB97M-V": -37.9, "PBE0-D3(BJ)": -40.4, "r²SCAN-D4": -36.6, "LC-ωPBE-D3(BJ)": -35.9, "CCSD(T)": -33.4, "ωB97M-V in C-PCM": -41.1}, {"member": "Hf(OH)₃–OHf(OH)₃", "ωB97M-V": -34.9, "PBE0-D3(BJ)": -38.7, "r²SCAN-D4": -34.7, "LC-ωPBE-D3(BJ)": -34.2, "CCSD(T)": -28.4, "ωB97M-V in C-PCM": -38.9}], "agreement": {"margin": 4.0, "all methods": {"on_each_member's_sign": {"agree": 5, "disagree": 0}, "on_each_pair's_order": {"agree": 7, "disagree": 1, "too_close_to_tell": 2}}, "PBE0-D3(BJ) against ωB97M-V": {"on_each_member's_sign": {"agree": 5, "disagree": 0}, "on_each_pair's_order": {"agree": 7, "disagree": 0, "too_close_to_tell": 3}, "mean_difference": -4.26, "mean_absolute_difference_as_percent_of_the_mean_size": 10.0, "mean_absolute_difference_in_changes_between_members_as_percent_of_their_mean_size": 12.2}, "r²SCAN-D4 against ωB97M-V": {"on_each_member's_sign": {"agree": 5, "disagree": 0}, "on_each_pair's_order": {"agree": 7, "disagree": 0, "too_close_to_tell": 3}, "mean_difference": -0.28, "mean_absolute_difference_as_percent_of_the_mean_size": 2.6, "mean_absolute_difference_in_changes_between_members_as_percent_of_their_mean_size": 8.5}, "LC-ωPBE-D3(BJ) against ωB97M-V": {"on_each_member's_sign": {"agree": 5, "disagree": 0}, "on_each_pair's_order": {"agree": 7, "disagree": 0, "too_close_to_tell": 3}, "mean_difference": 1.96, "mean_absolute_difference_as_percent_of_the_mean_size": 4.6, "mean_absolute_difference_in_changes_between_members_as_percent_of_their_mean_size": 4.5}, "CCSD(T) against ωB97M-V": {"on_each_member's_sign": {"agree": 5, "disagree": 0}, "on_each_pair's_order": {"agree": 7, "disagree": 0, "too_close_to_tell": 3}, "mean_difference": 4.56, "mean_absolute_difference_as_percent_of_the_mean_size": 10.7, "mean_absolute_difference_in_changes_between_members_as_percent_of_their_mean_size": 11.4}, "ωB97M-V in C-PCM against ωB97M-V": {"on_each_member's_sign": {"agree": 5, "disagree": 0}, "on_each_pair's_order": {"agree": 7, "disagree": 0, "too_close_to_tell": 3}, "mean_difference": 2.16, "mean_absolute_difference_as_percent_of_the_mean_size": 11.8, "mean_absolute_difference_in_changes_between_members_as_percent_of_their_mean_size": 29.7}}}]}